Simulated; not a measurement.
{"formula": "NiTiS2", "space_group": "Pnma", "property": "band gap", "method": {"name": "HSE06, without phonons or spin–orbit coupling, but for the values that name the coupling", "program": "dft", "known_error": "In our tests on eight compounds of Cr, Fe, Co or Ni without moments, HSE06's gap was always wider than the measured one, by 0.5 to 2.3 eV, about as much as it lay above plain r²SCAN's."}, "notes": ["HSE06's band edges were sought on its k-mesh, at points where the ground state's bands lie at or near their edges, and where its own levels pointed to a narrower gap. So a place that symmetry doesn't fix is usually taken from those bands, and is only rough.", "The change that spin–orbit coupling makes to the gap is from HSE06 made self-consistent with it.", "Coordinates of k are in the reciprocal axes of the conventional cell."], "caution": "The crystal's structure or ground state is in some doubt; see the notes after the results.", "structure": {"cell": {"a": 12.103, "b": 3.533, "c": 5.719}, "sites": [["Ni", "4c", 0.0437, 0.25, 0.144], ["Ti", "4c", 0.3796, 0.25, 0.9768], ["S", "4c", 0.0521, 0.25, 0.7477], ["S", "4c", 0.2137, 0.25, 0.2655]], "relaxed_in": "r²SCAN", "starting_structure": "a guess, made by putting other elements into another crystal's structure, and relaxing or resizing it with learned potentials"}, "values": {"band_gap_eV": 0.31, "gap_type": "indirect", "valence_top_at": "Γ", "conduction_bottom_at": "near k = (0, 0.06, 0.43)", "least_direct_gap_eV": 0.5, "least_direct_gap_at": "near k = (0, 0.06, 0.42)", "band_gap_with_spin_orbit_eV": 0.31, "least_direct_gap_with_spin_orbit_eV": 0.49}, "ground_state": {"method": "r²SCAN", "program": "dft", "energy_above_hull_meV_per_atom": 0, "band_gap_eV": 0.0, "magnetic_order": "none"}, "notes_on_the_results": {"notes": ["The remaining notes are on the crystal's structure and ground state.", "The ground state's bands, in r²SCAN, touch or overlap only slightly, and that functional can close a real gap."]}, "run_times": {"this_property": ["HSE06 single point with band energies, 9 runs (16 atoms): from 21 s (30 k-points, bands at 16 k-points) to 47 s (64 k-points, bands at 16 k-points) on 16 vCPUs, summing to 5.0 min.", "HSE06 single point, 3 runs (16 atoms): from 17 s (30 k-points) to 32 s (64 k-points) on 16 vCPUs (AMD EPYC), summing to 70 s.", "r²SCAN+SOC single point with band energies (16 atoms, 112 k-points, with a search for the band edges over many further k-points): 24 s on 16 vCPUs (AMD EPYC).", "HSE06+SOC single point with band energies, 3 runs (16 atoms, 40 k-points): from 2.4 min (bands at 3 k-points) to 3.1 min (bands at 15 k-points) on 32 vCPUs (AMD EPYC), summing to 8.4 min.", "Together these used 6.3 vCPU-hours."]}}